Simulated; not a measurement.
{"formula": "Gd2O3", "space_group": "R-3c", "property": "electronic permittivity and Born charges", "method": {"name": "HSE06 perturbation theory, with the ions held, on the structure from r²SCAN, in its magnetic order", "program": "dft", "known_error": "In our tests of HSE06 on 15 magnetic insulators, beside four in which it gave no value or didn't finish, the electronic permittivity was typically 6% from the measured one, and no crystal's mean error was much over 10%, except in two compounds of Eu, whose values were 20 and 51% too high."}, "notes": ["The indices and the reflectance, at normal incidence, hold well below the gap and above the vibrations, and the polarisability is by Clausius and Mossotti's relation. A single permittivity is a mean over directions, and the single index and the reflectance follow from the mean electronic permittivity. The principal indices are listed lowest first, and the birefringence is their spread.", "Tensors have x along a and y in the plane of a and b, and a Born tensor is that of the atom at its site's listed position, with a row for each direction of the field.", "The structure's stability wasn't tested in HSE06.", "The remaining notes are on the crystal's structure and ground state.", "The gap in r²SCAN is typically 20 to 30% too narrow, by our tests.", "r²SCAN can choose the wrong magnetic order, or give one to a crystal that really has none."], "caution": "The crystal's structure or ground state is in some doubt; see the notes after the results.", "values": {"electronic_permittivity": 3.88, "refractive_index": 1.97, "principal_refractive_indices": [1.934, 1.986, 1.986], "birefringence": 0.053, "reflectance_below_the_gap": 0.107, "electronic_polarisability_Å3_per_formula_unit": 8.94, "electronic_permittivity_tensor": [[3.95, 0, 0], [0, 3.95, 0], [0, 0, 3.74]], "born_charges_e": [{"site": "Gd", "mean": 3.87, "tensor": [[4.0, 0.06, 0], [-0.06, 4.0, 0], [0, 0, 3.6]]}, {"site": "O", "mean": -2.58, "tensor": [[-2.84, 0, 0], [0, -2.49, 0.6], [0, 0.68, -2.4]]}]}, "measured": ["Measured on Gd2O3 (Ia-3): electronic permittivity 4.4 (square of refractive index).", "Measured on Gd2O3 (Ia-3): electronic permittivity 4.41 (square of refractive index).", "Measured on Gd2O3 (C, Ia-3): refractive index 1.977 (at 589 nm).", "Measured on Gd2O3 (Ia-3): refractive index 1.96."], "structure": {"cell": {"a": 5.899, "c": 15.235}, "sites": [["Gd", "12c", 0, 0, 0.1406], ["O", "18e", 0.2907, 0, 0.25]], "relaxed_in": "r²SCAN", "starting_structure": "a calculated one from the Alexandria database"}, "ground_state": {"method": "r²SCAN", "program": "dft", "energy_above_hull_meV_per_atom": 49, "magnetic_order": "antiferromagnetic"}, "notes_on_the_results": {"notes": ["The remaining notes are on the crystal's structure and ground state.", "The crystal lies 49 meV per atom above another structure of this formula, a measured one (COD 4004084) in space group Ia-3."]}, "run_times": {"this_property": ["HSE06 single point (10 atoms, 16 k-points, spin-polarised): 15 s on 16 vCPUs (Intel Xeon).", "HSE06 DFPT permittivity and Born charges with their ground state (10 atoms, 16 k-points, further k-points of its own for the field's response, spin-polarised): 4.7 min on 16 vCPUs (Intel Xeon).", "Together these used 78 vCPU-minutes."]}}